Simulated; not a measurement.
{"formula": "CaYCuS3", "space_group": "Cmcm", "property": "Seebeck coefficient against doping and temperature", "of": {"carriers": "electrons"}, "method": {"name": "Boltzmann equation at a constant relaxation time, on HSE06's bands with spin–orbit coupling", "program": "The DFT code and BoltzTraP2 26.3.1", "known_error": "In our only tests with gaps over 1 eV in r²SCAN, on three oxides and TiCoSb, whose gaps reach 2.2 eV, it fell short of all 14 measured coefficients, typically by a third. Our tests had bands that were fitted to HSE06's levels at fewer k-points. Our checks add no k-points between the lines that a note describes, so a value can occasionally be off by several times what they show, above all where many bands cross near an edge, as in a supercell."}, "notes": ["Each mass is that of one parabolic band with as many electrons and the same conductivity or Seebeck coefficient.", "The values without an axis are for grains of all orientations side by side.", "While one sign of carrier conducts, the coefficient depends on how the relaxation time changes with energy, and not on its length. The second set of values has scattering in proportion to the density of states, which in doped crystals missed measurements by more, nearly always falling short, and sometimes had the wrong sign.", "The highest power factor is sought among the dopings of 10¹⁷ to 10²¹ per cm³ that give the coefficient the carriers' own sign, and leave the Fermi level within 0.5 eV of the gap.", "Doping only moves the Fermi level in the static crystal's bands, which is crude at 10²¹ per cm³. Phonon drag and polarons are left out, and whether the crystal can be so doped or so heated isn't calculated.", "The remaining notes are on the crystal's structure and ground state.", "r²SCAN puts Cu's and Ag's filled d levels too high, so such a compound's gap is typically 0.6 to 1.1 eV too narrow, and can close."], "structure": {"cell": {"a": 3.844, "b": 12.569, "c": 10.254}, "sites": [["Ca", "4c", 0, 0.246, 0.25], ["Y", "4a", 0, 0, 0], ["Cu", "4c", 0, 0.5231, 0.25], ["S", "4c", 0, 0.9144, 0.25], ["S", "8f", 0, 0.3599, 0.5764]], "relaxed_in": "r²SCAN", "starting_structure": "a calculated one, made by putting other elements into a structure from the Materials Project or the Crystallography Open Database and relaxing it with the learned potential PET-OMat"}, "values": {"net_doping_per_cm3": [1e+18, 1e+19, 1e+20, 1e+21], "seebeck_coefficient_microvolt_per_K": {"300 K": [-458, -263, -97, -25], "600 K": [-546, -349, -164, -48], "900 K": [-599, -402, -211, -70]}, "seebeck_coefficient_with_scattering_by_density_of_states_microvolt_per_K": {"300 K": [-416, -224, -69, -6], "600 K": [-501, -305, -125, -17], "900 K": [-550, -353, -164, -32]}, "seebeck_coefficient_by_axis_microvolt_per_K": {"a": {"300 K": [-457, -263, -97, -27], "600 K": [-546, -350, -165, -54], "900 K": [-602, -404, -214, -79]}, "b": {"300 K": [-464, -269, -101, -16], "600 K": [-551, -353, -166, -31], "900 K": [-598, -400, -208, -47]}, "c": {"300 K": [-454, -260, -94, null], "600 K": [-541, -344, -159, null], "900 K": [-593, -395, -205, null]}}, "conductivity_over_relaxation_time_1e18_per_ohm_m_s": {"300 K": [0.043, 0.43, 4.3, 37], "600 K": [0.043, 0.42, 4.2, 37], "900 K": [0.042, 0.42, 4.1, 36]}, "conductivity_over_relaxation_time_by_axis_1e18_per_ohm_m_s": {"a": {"300 K": [0.077, 0.77, 7.7, 70], "600 K": [0.076, 0.76, 7.6, 70], "900 K": [0.075, 0.75, 7.4, 70]}, "b": {"300 K": [0.026, 0.26, 2.7, 22], "600 K": [0.026, 0.27, 2.7, 21], "900 K": [0.026, 0.26, 2.6, 20]}, "c": {"300 K": [0.026, 0.26, 2.5, null], "600 K": [0.025, 0.25, 2.4, null], "900 K": [0.024, 0.23, 2.3, null]}}, "fermi_level_above_the_conduction_band_bottom_eV": {"300 K": [-0.07, -0.01, 0.1, 0.45], "600 K": [-0.2, -0.08, 0.08, 0.44], "900 K": [-0.35, -0.17, 0.04, 0.43]}, "conductivity_mass_in_electron_masses": {"300 K": [0.66, 0.66, 0.66, 0.75], "600 K": [0.66, 0.66, 0.67, 0.76], "900 K": [0.68, 0.68, 0.69, 0.78]}, "seebeck_mass_in_electron_masses": {"300 K": [0.76, 0.76, 0.75, 0.82], "600 K": [0.75, 0.75, 0.75, 0.81], "900 K": [0.76, 0.76, 0.76, 0.8]}, "highest_power_factor_over_relaxation_time_1e10_W_per_m_K2_s": {"300 K": 4.2, "600 K": 12, "900 K": 21}, "doping_at_that_power_factor_per_cm3": {"300 K": 6e+19, "600 K": 2e+20, "900 K": 3e+20}, "seebeck_coefficient_at_that_power_factor_microvolt_per_K": {"300 K": -130, "600 K": -135, "900 K": -132}, "gap_of_these_bands_eV": 2.18}, "ground_state": {"method": "r²SCAN", "program": "dft", "energy_above_hull_meV_per_atom": 0, "magnetic_order": "none"}, "notes_on_the_results": {"notes": ["HSE06's levels were calculated at every k-point. A rough fit to them, from r²SCAN's bands, served only to choose the first of those k-points.", "The bands have a gap of 2.18 eV, against a gap of 1.53 eV in r²SCAN with spin–orbit coupling.", "Within 0.3 eV of their bottom, the conduction bands have minima at the zone-boundary point k = (0, 1, 0) (one valley). Here k is in the reciprocal axes of the conventional cell. Valleys with a barrier of under 15 meV between them count as one. Where two bands cross, the interpolation can make the crossing look like a valley.", "The sums count the calculated bands' states within 1.2 eV of the band edges, with BoltzTraP2's limit on the Fermi function's argument (fd._FD_XMAX) set to 60. For the second set, our script finds the mean squared velocity at each energy in bins of 0.005 meV, on up to eight randomly shifted k-meshes.", "BoltzTraP2 interpolated the bands from 295 k-points that symmetry leaves distinct, and misses further points near the edges by about 1 meV. The crystal's lattice planes lie up to 10.3 Å apart, so each k-point near a band edge was put on a line of 12 across the zone, at right angles to those planes. As a check, the sums were repeated with lines of half as many, and with a Fourier series that is smoother from one line to the next, each time with other random shifts. That changes the given tables of Seebeck coefficients and conductivities by 4% or less, with a coefficient's size taken as at least 86 μV/K and at most 500. Any that it changes by over 5%, or doesn't give, is null, as is an axis's coefficient wherever its conductivity is. So is any mass or power factor that rests on one, or itself changes by over 10%, or whose best doping isn't settled."]}, "run_times": {"this_property": ["r²SCAN+SOC single point with band energies, 5 runs (12 atoms, 48 k-points): from 9 s (bands at 4 k-points) to 23 s (bands at 69 k-points) on 16 vCPUs (AMD EPYC), summing to 77 s.", "Gaussian-process model of a hybrid's correction to the bands, 4 runs: 1 to 2 s each on 4 vCPUs (AMD EPYC), summing to 6 s.", "HSE06+SOC single point with band energies, 3 runs (12 atoms, 20 k-points, light settings): from 67 s (bands at 12 k-points) to 93 s (bands at 18 k-points) on 16 vCPUs (AMD EPYC), summing to 4.0 min.", "HSE06+SOC single point with band energies, 5 runs (12 atoms, 20 k-points, light settings): from 2.1 min (bands at 13 k-points) to 13 min (bands at 127 k-points) on 16 vCPUs (Intel Xeon), summing to 42 min.", "BoltzTraP2, band interpolation and Boltzmann transport, 3 runs (12 atoms, 9 bands): from 11 s (200 irreducible k-points) to 13 s (295 irreducible k-points) on 4 vCPUs (AMD EPYC), summing to 37 s.", "BoltzTraP2, band interpolation and search for valleys (12 atoms, 9 bands, 109 irreducible k-points): 4 s on 4 vCPUs (AMD EPYC).", "Together these used 13 vCPU-hours."]}}